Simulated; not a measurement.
{"material": "C2/m CuAl(11-2) on Pnma FeB(110)", "family": "joints between two conductors", "design": {"substrate": "FeB", "film": "CuAl", "fit": 1}, "method": "One abrupt interface between two stoichiometric slabs in vacuum, at 0 K, with the film strained to the substrate. Indices are on the axes of each space group's standard setting. Each crystal was relaxed beforehand in r²SCAN+rVV10 in VASP. The learned potential PET-MAD ranked its faces and endings, and with D3 chose the arrangement, and but for magnetic metals and some other magnets set the film's thinning and inner displacements and each slab's far face, which DFT holds as they are. r²SCAN+rVV10 in our DFT code (PAW, 480 eV, dipole correction) relaxed up to 6 Å on each side of the interface, and the same atoms of each slab alone, for up to three pairs of endings. The values are those of the pair with the highest work of separation less the cost of its two cuts, which is the potential's less what the bare slabs gain in DFT.", "check_against_measurements": {"summary": "The works were compared with published values for 30 pairs. The 6 pairs of solid elements, whose values rest on estimated surface energies, were 0.27 J/m² off (root mean square), but the 24 of a metal on a carbide, nitride or boride, mostly measured as liquid drops and then raised by 28% (the median by which the solid metals' calculated surface energies exceed their liquids' measured surface tensions), were 1.3 J/m² too high on average, and their differences hardly beat predicting none (1.15 against 1.26 J/m²). The work functions of 41 faces, nearly all of elements, were 0.31 eV off, and 0.11 eV too low on average. Works between other compounds, and the distance, are unchecked. About a fifth of the library was added after this comparison: most of its magnets, ordered alloys and semimetals, every crystal of over 24 atoms, and those with Pr, Nd or a noble gas.", "properties": {"work of separation": {"bar": "missed, with an error in a change of 1.18 J/m², against a bar of 0.45 and 1.44 for predicting no change", "least_change_taken_as_resolved": "1.45 J/m²"}, "contact potential": {"bar": "missed, with an error in a change of 0.41 eV, against a bar of 0.30 and 0.82 for predicting no change", "least_change_taken_as_resolved": "0.45 eV"}}}, "warnings": ["r²SCAN often makes a magnetic metal's moments too large, as it may FeB's.", "Nothing tests how far the two crystals would react in time, or whether this interface could be grown. Other faces, endings or oxygen contents can give very different values."], "caution": "Some of these results are doubtful; see the notes after them.", "substrate": {"formula": "FeB", "space_group": "Pnma", "lattice_lengths_A": [5.477, 2.916, 4.067], "face": "(110)", "cells_in_the_ending": 1, "outer_planes_before_relaxing": "Fe, B₂ at 0.5 Å, Fe at 0.9 Å, Fe at 1.3 Å", "on_the_relaxed_bare_face": "each element's outermost atom lies at a depth of 0.0 Å for Fe and 0.2 Å for B", "bare_work_function_eV": 4.84}, "film": {"formula": "CuAl", "space_group": "C2/m", "lattice_lengths_A": [11.932, 4.062, 6.834], "face": "(11-2)", "cells_in_the_ending": 1, "outer_planes_before_relaxing": "CuAl, CuAl₂ at 0.6 Å, CuAl at 0.9 Å, CuAl at 1.4 Å", "on_the_relaxed_bare_face": "each element's outermost atom lies at a depth of 0.0 Å for Cu and 0.3 Å for Al", "note": "The lattice lengths are the unstrained crystal's, and the bare levels the strained film's.", "bare_work_function_eV": 4.44}, "fit": "1 cell of CuAl(11-2) on 2 of FeB(110), with [1-10] along [1-10], in 50.5 Å² and 122 atoms; the film is strained by −1.5% and −4.7% in the plane and +2.5% along its normal", "values": {"work_of_separation_J_per_m2": 3.3, "shortest_distance_across_A": 2.06, "contact_potential_eV": -0.4}, "standard_errors": {"work_of_separation_J_per_m2": 0.04, "contact_potential_eV": 0.11, "shortest_distance_across_A": 0.05}, "definitions": {"work_of_separation_J_per_m2": "The energy to part the interface into two relaxed slabs, with the film still strained.", "shortest_distance_across_A": "The shortest distance between an atom of the substrate and one of the film.", "contact_potential_eV": "The film's work function less the substrate's, on the bare faces that join.", "standard_errors": "Rough allowances for tied endings, a field in a slab, charge in r²SCAN's bands or a semimetal's gap on the k-mesh. They aren't statistical, and leave out the method's own error."}, "search": ["the learned potential PET-MAD, with D3's dispersion, relaxed 120 placings of 6 pairs of endings, and has a work of separation of 4.25 J/m² for this one", "FeB ends, before relaxing and in one cell of its face, in Fe, B₂ at 0.5 Å, Fe at 0.9 Å, Fe at 1.3 Å", "CuAl ends, before relaxing and in one cell of its face, in CuAl, CuAl₂ at 0.6 Å, CuAl at 0.9 Å, CuAl at 1.4 Å", "the potential has no spin, and was given Cr in place of Fe", "in the search, magnetic FeB kept its bulk's structure throughout"], "other_endings": ["in the same DFT with CuAl ending in Cu, Cu at 0.6 Å, CuAl at 1.1 Å, CuAl₂ at 1.7 Å, which ranks 0.07 J/m² behind: contact potential −0.62 eV and work of separation 3.37 J/m², with a bare work function of 4.22 eV for CuAl and Cu–B nearest across (its joined cell's furthest atom, of Al, moved 1.51 Å; less sure, for a rearranged joined cell)", "in the same DFT with FeB ending in B, Fe at 0.4 Å, Fe at 0.7 Å, B₂ at 1.2 Å (the cut goes through a plane of B₂, and leaves it partly filled, with B), which ranks 0.20 J/m² behind: contact potential −0.53 eV and work of separation 3.32 J/m², with a bare work function of 4.98 eV for FeB and Al–B nearest across (its joined cell's furthest atom, of Cu, moved 0.96 Å)", "another pair of endings ties with the first, in this ranking or in the potential's alone, so its values could have come first"], "bonding": "shortest distance across 2.06 Å (Cu–B, the film's atom first); contacts within 1.17 times their covalent radii and 0.7 Å of both atoms' shortest: Cu–B 9.9 per nm² at 2.06–2.21 Å, Al–B 7.9 per nm² at 2.09–2.37 Å, Al–Fe 19.8 per nm² at 2.42–2.94 Å, Cu–Fe 11.9 per nm² at 2.56–2.69 Å", "magnetism": ["bulk FeB is ferromagnetic, with 2.2 µB on Fe and 2.0 µB for each formula unit, which came lowest from 10 collinear starts in VASP's r²SCAN before it was relaxed, by 5 meV for each magnetic atom; longer and non-collinear orders weren't tried, and the real crystal's may differ", "in our DFT code's spheres, which differ from VASP's, its magnetic atoms nearest the interface have 1.7 to 2.1 µB on Fe, against 2.2 to 2.5 µB on Fe at the bare face; inside the slab they have 2.1 µB on Fe", "with spins started as in the bulk, the joined cell has 74.2 µB, and its parts 77.3"], "moments_of_the_structures_atoms_bohr_magnetons": [2.76, -0.12, -0.15, 2.27, 2.33, -0.05, -0.06, 2.21, 2.17, -0.07, -0.06, 2.08, 2.11, -0.05, -0.05, 2.12, 2.13, -0.05, -0.05, 2.12, 2.08, -0.05, -0.05, 2.08, 2.13, -0.05, -0.06, 2.08, 2.3, -0.07, -0.05, 1.95, 2.08, -0.08, -0.05, 2.08, 2.76, -0.12, -0.15, 2.27, 2.33, -0.05, -0.06, 2.21, 2.17, -0.07, -0.06, 2.07, 2.12, -0.05, -0.05, 2.14, 2.12, -0.05, -0.05, 2.13, 2.08, -0.05, -0.05, 2.12, 2.09, -0.05, -0.06, 2.05, 2.2, -0.05, -0.05, 1.98, 1.7, -0.06, -0.07, 1.75, -0.0, -0.0, -0.0, -0.0, -0.0, -0.0, 0.0, 0.0, -0.0, -0.0, -0.0, -0.0, -0.0, -0.0, -0.0, -0.0, -0.0, -0.0, -0.0, -0.0, -0.0, -0.0, -0.0, -0.0, -0.0, -0.0, -0.0, -0.0, -0.0, -0.0, -0.0, 0.0, -0.0, -0.0, 0.0, -0.0, -0.01, 0.0, -0.01, -0.01, 0.0, 0.0, -0.02, -0.01, 0.0, -0.02, -0.01, -0.01, -0.01, -0.02], "structure": {"cell_A": [[0.0, 6.205, 0.0], [-8.135, 0.0, 0.0], [0.0, 0.0, 38.4]], "symbols": "Fe B B Fe Fe B B Fe Fe B B Fe Fe B B Fe Fe B B Fe Fe B B Fe Fe B B Fe Fe B B Fe Fe B B Fe Fe B B Fe Fe B B Fe Fe B B Fe Fe B B Fe Fe B B Fe Fe B B Fe Fe B B Fe Fe B B Fe Fe B B Fe Cu Cu Al Al Cu Al Cu Al Al Cu Cu Cu Al Al Cu Al Cu Al Al Cu Cu Cu Al Al Cu Al Cu Al Al Cu Cu Cu Al Al Cu Al Cu Al Al Cu Cu Cu Al Al Cu Al Cu Al Al Cu", "substrate_atoms": 72, "positions_from_the_learned_potential_A": [[-3.58, 1.25, 7.09], [-1.57, 0.55, 7.46], [-3.6, 3.31, 7.64], [-1.55, 2.62, 8.01], [-2.52, 5.03, 8.38], [-0.47, 4.34, 8.75], [-2.5, 0.89, 8.93], [-0.48, 0.2, 9.3], [-3.58, 2.62, 9.66], [-1.57, 1.92, 10.03], [-3.6, 4.68, 10.22], [-1.55, 3.99, 10.59], [-2.52, 0.2, 10.95], [-0.47, 5.71, 11.32], [-2.5, 2.26, 11.5], [-0.48, 1.57, 11.87], [-3.58, 3.99, 12.24], [-1.57, 3.29, 12.61], [-3.6, 6.05, 12.79], [-1.55, 5.36, 13.16], [-2.52, 1.57, 13.53], [-0.47, 0.88, 13.89], [-2.5, 3.63, 14.08], [-0.48, 2.94, 14.45], [-3.58, 5.36, 14.81], [-1.57, 4.66, 15.18], [-3.6, 1.22, 15.36], [-1.55, 0.52, 15.73], [-2.52, 2.94, 16.1], [-0.47, 2.25, 16.47], [-2.5, 5.0, 16.65], [-0.48, 4.31, 17.02], [-3.58, 0.52, 17.39], [-1.57, 6.03, 17.75], [-3.6, 2.59, 17.94], [-1.55, 1.89, 18.31], [-7.65, 1.25, 7.09], [-5.64, 0.55, 7.46], [-7.67, 3.31, 7.64], [-5.62, 2.62, 8.01], [-6.58, 5.03, 8.38], [-4.53, 4.34, 8.75], [-6.57, 0.89, 8.93], [-4.55, 0.2, 9.3], [-7.65, 2.62, 9.66], [-5.64, 1.92, 10.03], [-7.67, 4.68, 10.22], [-5.62, 3.99, 10.59], [-6.58, 0.2, 10.95], [-4.53, 5.71, 11.32], [-6.57, 2.26, 11.5], [-4.55, 1.57, 11.87], [-7.65, 3.99, 12.24], [-5.64, 3.29, 12.61], [-7.67, 6.05, 12.79], [-5.62, 5.36, 13.16], [-6.58, 1.57, 13.53], [-4.53, 0.88, 13.89], [-6.57, 3.63, 14.08], [-4.55, 2.94, 14.45], [-7.65, 5.36, 14.81], [-5.64, 4.66, 15.18], [-7.67, 1.22, 15.36], [-5.62, 0.52, 15.73], [-6.58, 2.94, 16.1], [-4.53, 2.25, 16.47], [-6.57, 5.0, 16.65], [-4.55, 4.31, 17.02], [-7.65, 0.52, 17.39], [-5.64, 6.03, 17.75], [-7.67, 2.59, 17.94], [-5.62, 1.89, 18.31], [-7.3, 3.09, 31.31], [-6.07, 1.08, 30.83], [-3.73, 1.67, 30.56], [-0.34, 1.08, 30.66], [-2.34, 5.91, 30.31], [-4.75, 5.36, 30.48], [-7.14, 5.18, 30.08], [-1.03, 3.85, 30.01], [-5.78, 3.04, 29.44], [-3.37, 3.81, 29.41], [-1.95, 1.85, 28.91], [-0.68, 6.03, 28.38], [-6.37, 0.56, 28.33], [-3.1, 6.05, 27.95], [-5.09, 4.66, 27.76], [-7.5, 4.25, 27.67], [-1.75, 3.87, 27.45], [-3.76, 2.47, 27.34], [-0.44, 1.73, 26.92], [-6.16, 2.5, 26.87], [-4.81, 0.52, 26.33], [-3.47, 4.74, 25.79], [-1.04, 5.48, 25.77], [-5.88, 4.75, 25.37], [-7.87, 3.36, 25.21], [-2.15, 2.97, 25.06], [-4.56, 2.58, 24.91], [-6.54, 1.19, 24.75], [-3.21, 0.43, 24.39], [-0.8, 1.2, 24.3], [-7.61, 5.41, 23.77], [-6.26, 3.46, 23.18], [-3.87, 4.23, 23.23], [-0.55, 3.45, 22.76], [-2.61, 2.09, 22.75], [-4.94, 1.63, 22.58], [-7.32, 1.32, 22.28], [-1.17, 6.04, 22.17], [-6.04, 5.45, 21.71], [-3.6, 6.12, 21.78], [-2.44, 4.07, 21.16], [-1.16, 2.0, 20.85], [-6.14, 2.96, 20.62], [-3.63, 1.85, 20.03], [-4.65, 5.73, 19.57], [-7.5, 0.78, 19.8], [-2.0, 6.16, 19.85], [-2.73, 4.28, 18.67], [-0.43, 4.0, 19.7], [-6.55, 4.4, 18.7]], "relaxed_positions_A": [[-3.58, 1.25, 7.09], [-1.57, 0.55, 7.46], [-3.6, 3.31, 7.64], [-1.55, 2.62, 8.01], [-2.52, 5.03, 8.38], [-0.47, 4.34, 8.75], [-2.5, 0.89, 8.93], [-0.48, 0.2, 9.3], [-3.58, 2.62, 9.66], [-1.57, 1.92, 10.03], [-3.6, 4.68, 10.22], [-1.55, 3.99, 10.59], [-2.52, 0.2, 10.95], [-0.47, 5.71, 11.32], [-2.5, 2.26, 11.5], [-0.48, 1.57, 11.87], [-3.58, 3.99, 12.24], [-1.57, 3.29, 12.61], [-3.6, 6.05, 12.79], [-1.55, 5.36, 13.16], [-2.53, 1.58, 13.53], [-0.48, 0.89, 13.89], [-2.5, 3.64, 14.08], [-0.49, 2.95, 14.47], [-3.57, 5.37, 14.81], [-1.56, 4.67, 15.19], [-3.61, 1.22, 15.38], [-1.55, 0.56, 15.73], [-2.54, 2.93, 16.12], [-0.45, 2.26, 16.52], [-2.47, 5.05, 16.63], [-0.49, 4.31, 17.0], [-3.55, 0.48, 17.4], [-1.49, 6.03, 17.79], [-3.66, 2.49, 17.95], [-1.54, 1.92, 18.25], [-7.65, 1.25, 7.09], [-5.64, 0.55, 7.46], [-7.67, 3.31, 7.64], [-5.62, 2.62, 8.01], [-6.58, 5.03, 8.38], [-4.53, 4.34, 8.75], [-6.57, 0.89, 8.93], [-4.55, 0.2, 9.3], [-7.65, 2.62, 9.66], [-5.64, 1.92, 10.03], [-7.67, 4.68, 10.22], [-5.62, 3.99, 10.59], [-6.58, 0.2, 10.95], [-4.53, 5.71, 11.32], [-6.57, 2.26, 11.5], [-4.55, 1.57, 11.87], [-7.65, 3.99, 12.24], [-5.64, 3.29, 12.61], [-7.67, 6.05, 12.79], [-5.62, 5.36, 13.16], [-6.6, 1.57, 13.52], [-4.54, 0.88, 13.9], [-6.57, 3.64, 14.08], [-4.57, 2.94, 14.46], [-7.64, 5.37, 14.8], [-5.64, 4.67, 15.19], [-7.67, 1.24, 15.36], [-5.62, 0.54, 15.72], [-6.6, 2.94, 16.14], [-4.56, 2.24, 16.5], [-6.57, 5.04, 16.66], [-4.55, 4.33, 16.96], [-7.64, 0.52, 17.28], [-5.64, 6.07, 17.77], [-7.65, 2.55, 18.07], [-5.65, 1.86, 18.28], [-7.31, 3.07, 31.32], [-6.08, 1.06, 30.84], [-3.74, 1.65, 30.57], [-0.35, 1.06, 30.67], [-2.35, 5.89, 30.31], [-4.76, 5.34, 30.49], [-7.15, 5.16, 30.08], [-1.04, 3.83, 30.02], [-5.79, 3.02, 29.45], [-3.38, 3.79, 29.41], [-1.96, 1.83, 28.92], [-0.69, 6.01, 28.38], [-6.38, 0.54, 28.34], [-3.11, 6.03, 27.96], [-5.1, 4.64, 27.77], [-7.51, 4.23, 27.68], [-1.76, 3.85, 27.46], [-3.77, 2.45, 27.35], [-0.45, 1.71, 26.93], [-6.17, 2.48, 26.88], [-4.82, 0.5, 26.34], [-3.48, 4.72, 25.8], [-1.05, 5.46, 25.78], [-5.89, 4.73, 25.38], [-7.88, 3.34, 25.22], [-2.16, 2.95, 25.07], [-4.57, 2.56, 24.92], [-6.55, 1.17, 24.76], [-3.22, 0.42, 24.36], [-0.8, 1.19, 24.3], [-7.61, 5.39, 23.75], [-6.25, 3.45, 23.17], [-3.86, 4.21, 23.22], [-0.53, 3.43, 22.73], [-2.57, 2.08, 22.69], [-4.93, 1.62, 22.54], [-7.32, 1.26, 22.26], [-1.18, 6.03, 22.15], [-6.0, 5.4, 21.69], [-3.59, 6.11, 21.78], [-2.42, 4.06, 21.16], [-1.06, 2.0, 20.77], [-6.26, 2.86, 20.59], [-3.62, 1.91, 20.07], [-4.67, 5.8, 19.57], [-7.49, 0.59, 19.7], [-2.03, 6.17, 19.83], [-2.82, 4.27, 18.66], [-0.46, 4.09, 19.67], [-6.51, 4.34, 18.67]], "largest_force_eV_per_A": 0.076}, "notes_on_the_results": {"warnings": ["The joined cell has rearranged, moving an atom of Al in CuAl by 1.5 Å, and another search could end elsewhere."]}, "run_times": ["structure search with the learned potential PET-MAD and D3 (122 atoms): 573 s on 16 vCPUs (AMD EPYC).", "r²SCAN+rVV10 relaxation of a slab in our DFT code, 7 runs (50 to 122 atoms): 70 to 1,011 s each on 16 vCPUs (AMD EPYC, Intel Xeon).", "r²SCAN+rVV10 single point of a slab in our DFT code, 3 runs (122 atoms): 400 to 488 s each on 60 vCPUs (Intel Xeon).", "r²SCAN+rVV10 single point of a slab in our DFT code, 4 runs (50 to 72 atoms): 43 to 126 s each on 16 vCPUs (AMD EPYC, Intel Xeon)."]}